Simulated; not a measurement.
{"formula": "CePaN2Te", "space_group": "I4mm", "property": "electric field gradients and quadrupole couplings", "method": {"name": "r²SCAN", "program": "dft", "known_error": "In our tests on 74 crystals, none a known magnet or with a U, 83 quadrupole couplings lay typically 10% from the measured ones, but small ones can be far off, and in four salts with nearly degenerate d orbitals Fe's Mössbauer splittings were mostly 1.6 to 3 times too large."}, "notes": ["The gradients are for atoms at rest. Vzz is the tensor's principal value of largest size. A coupling is the size of eQVzz/h, for the isotope's tabulated quadrupole moment Q (Stone, IAEA, INDC(NDS)-0833, 2021).", "Spin–orbit coupling is left out, which can move the gradients at and beside Ce, Pa and Te. In our tests it moved some heavy elements' by next to nothing, and Bi's in Bi₂Se₃ by over half.", "The gradients are those of the magnetic state, whose order, uneven filling of the orbitals or slight distortion can give a site a gradient or an asymmetry that the structure's symmetry forbids. Where it makes a site's atoms differ, the largest is given. An NQR line leaves out the hyperfine field of that order, which would split it.", "The remaining notes are on the crystal's structure and ground state.", "Few compounds of Pa have been made, so a missing competing phase is likelier than usual.", "r²SCAN leaves the 4f electron of trivalent Ce at the Fermi level, which can make an insulator a metal. A partly filled 4f shell has several states in r²SCAN, and a calculation can end in one that is up to 0.1 eV per atom above the lowest.", "The ground state's two gaps alone don't show whether spin–orbit coupling has inverted the bands.", "Beside the open 4f shell of trivalent Ce, Eu or Yb, the gap in r²SCAN usually opens at the 4f levels, and was 4 to 8 times too narrow in our tests on five oxides.", "r²SCAN can choose the wrong magnetic order, or give one to a crystal that really has none."], "caution": "The crystal's structure or ground state is in some doubt; see the notes after the results.", "structure": {"cell": {"a": 4.001, "c": 12.88}, "sites": [["Ce", "2a", 0, 0, 0], ["Pa", "2a", 0, 0, 0.3235], ["N", "4b", 0, 0.5, 0.3971], ["Te", "2a", 0, 0, 0.6619]], "relaxed_in": "r²SCAN", "starting_structure": "a calculated one from the Alexandria database"}, "values": {"sites": {"Ce": {"Vzz_1e21_V_per_m2": null}, "Pa": {"Vzz_1e21_V_per_m2": null}, "N": {"Vzz_1e21_V_per_m2": 1.1, "asymmetry": 0.8, "Vzz_axis": "along c", "isotope": "14N", "quadrupole_coupling_size_MHz": 0.544, "highest_NQR_line_MHz": 0.517}, "Te": {"Vzz_1e21_V_per_m2": 0.44, "asymmetry": 0.42}}}, "ground_state": {"method": "r²SCAN", "program": "dft", "energy_above_hull_meV_per_atom": 0, "magnetic_order": "ferromagnetic", "kind_of_order_is_decided_in_this_method": false}, "notes_on_the_results": {"notes": ["In 10²¹ V/m², Vzz comes out as +1.94 (asymmetry 0.49) at Ce and +53.3 (asymmetry 0.03) at Pa. That isn't given as a value, since the f shell may be partly filled, and this calculation can't be relied on for which of its orbitals are filled.", "By Löwdin's projections, N's p orbital along the axis of Vzz holds 1.32 electrons, and the two across it 1.32 each on average. These counts move charge from anions to cations, so they compare only between sites with like neighbours, and to about 0.03 electron. In our tests an imbalance of under 0.2 electron followed the gradient poorly.", "The remaining notes are on the crystal's structure and ground state.", "The magnetic order is undecided, since an order that lay near or below parallel spins in rougher runs has no final run on this structure.", "A distortion to a lower symmetry strains the crystal by up to 0.4% and shifts atoms by up to 0.01 Å, which is averaged out in the structure that is given."]}, "run_times": {"this_property": ["r²SCAN single point with electric field gradients (10 atoms, 480 k-points, spin-polarised): 5.1 min on 16 vCPUs (Intel Xeon).", "r²SCAN single point (10 atoms, 480 k-points, spin-polarised): 6.6 min on 16 vCPUs (Intel Xeon).", "Together these used 3.1 vCPU-hours."]}}